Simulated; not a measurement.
{"formula": "Ti6Ir5Pd", "space_group": "C2/m", "property": "orbital make-up of the electronic states", "method": {"name": "r²SCAN, with Löwdin's projections of the states", "program": "our DFT code", "known_error": "In our tests on 61 crystals, our DFT code and VASP agreed within 0.05 eV on a centre and 1 point on a share nine times in ten, but another choice of orbitals often changes a share by 10 to 60% of itself, and typically moves a centre by 0.1 eV, or by 0.3 for an early metal's d and 0.7 for a metal's p."}, "notes": ["Our DFT code projects the states on free atoms' orbitals, made orthogonal by Löwdin's method, and our own script averages over energy, so counts and shares are approximate.", "A shell's centre is the mean energy of the middle 80% of its filled states, over all its element's atoms, and its marks are the means around their 10% and 90% points. Its count includes its share of the bonds, so a formally empty shell has one too.", "Energies are from the Fermi level, and states are counted down to −12 eV, or −17 for Ti 3d. A shell may have gaps between its marks, so its centre is a mean and needn't be a level. Weight in a distant band can pull a mark far out, and the centre too.", "Densities of states are of both spins, and are converged to about 5%, except beside narrow peaks and in dips. Those at the Fermi level are averaged over about 0.1 eV, so beside a steep edge they take in its tail.", "The rest of the states lies in shells that aren't named, such as most elements' outer s, or in no orbital, as between the atoms. Most metals' empty p shells aren't projected on, so their neighbours' counts and shares take in part of that weight.", "These states are calculated without spin–orbit coupling, which would split Ir 5d.", "The remaining notes are on the crystal's structure and ground state.", "r²SCAN can give a metal moments that are too large, or that the real one lacks, and can choose the wrong order."], "values": {"filled_shells": {"Ti 3d": {"electrons_per_atom": 2.8, "centre_eV": -2.68, "lower_mark_eV": -5.3, "upper_mark_eV": -0.4}, "Ir 5d": {"electrons_per_atom": 8.0, "centre_eV": -3.63, "lower_mark_eV": -5.3, "upper_mark_eV": -1.9}, "Pd 4d": {"electrons_per_atom": 9.2, "centre_eV": -4.21, "lower_mark_eV": -5.5, "upper_mark_eV": -2.3}}, "states_at_the_fermi_level_per_eV_per_atom": 0.59, "mean_states_per_eV_per_atom_in_ranges_from_the_fermi_level": {"−1.5 to 0 eV": 0.56, "−0.3 to 0 eV": 0.55, "0 to 0.3 eV": 0.74, "0 to 1.5 eV": 1.21}, "shares_at_the_fermi_level_percent": {"Ti 3d": 67, "Ir 5d": 17, "Pd 4d": 3, "the rest": 13}, "states_at_the_fermi_level_per_eV_per_atom_of_its_element": {"Ti 3d": 0.78, "Ir 5d": 0.24, "Pd 4d": 0.21}}, "structure": {"cell": {"a": 13.536, "b": 5.913, "c": 4.538, "beta": 99.25}, "sites": [["Ti", "4g", 0, 0.2447, 0], ["Ti", "8j", 0.1637, 0.247, 0.6995], ["Ir", "2c", 0, 0, 0.5], ["Ir", "4i", 0.1741, 0, 0.2077], ["Ir", "4i", 0.3291, 0, 0.799], ["Pd", "2d", 0, 0.5, 0.5]], "relaxed_in": "r²SCAN", "starting_structure": "a calculated one from the Alexandria database"}, "ground_state": {"method": "r²SCAN", "program": "our DFT code", "energy_above_hull_meV_per_atom": 18, "magnetic_order": "antiferromagnetic"}, "notes_on_the_results": {"notes": ["Within 1.5 eV of the Fermi level the density of states, per eV and atom and averaged over about 0.1 eV, is highest (1.68) at the upper end of that range. Within 1.5 eV of the Fermi level it is lowest (0.42) at −0.85 eV."]}, "run_times": {"this_property": ["Our DFT code, r²SCAN single point with density of states (24 atoms, 245 k-points, 1,152-point k-mesh for the density of states, spin-polarised): 3.9 min on 16 vCPUs (AMD EPYC)."]}}